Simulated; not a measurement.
{"formula": "K3NdDy2O6", "space_group": "C2/m", "property": "effective masses", "method": {"name": "r²SCAN without spin–orbit coupling or phonons, as the bare bands' conductivity masses, averaged over each edge's carriers at 300 K", "program": "Our DFT code and BoltzTraP2 26.3.1", "known_error": "We have no test with 4f electrons in the core, and in our tests against HSE06 with spin–orbit coupling, r²SCAN's mean masses were 8% off for the electrons of 12 semiconductors and 13% off for the holes of nine, which were mostly too light."}, "notes": ["A carrier's mass is the harmonic mean over directions.", "The distance to the next band is the least at one k-point, among the states within 0.1 eV of the edge.", "Real 4f levels, which are left out, can lie within the gap, and then take the place of a band edge.", "Coordinates of k are in the reciprocal axes of the conventional cell.", "The remaining notes are on the crystal's structure and ground state.", "Nd and Dy are calculated as trivalent, with their 4f electrons held in the core, so those moments and levels are left out. Their PAW files are pslibrary's, regenerated with an added f projector that was set by agreement with VASP.", "The gap in r²SCAN is usually too narrow, but the 4f levels that are left out, above all Pr's and Tb's, can really lie inside a wide gap, and make the real one narrower still."], "caution": "Some of these results are doubtful; see the notes after them.", "values": {"electron_mass_mₑ": 0.71, "electron_masses_by_direction_mₑ": {"at 4° from [101]": 0.67, "along b": 0.71, "at 9° from [10−1]": 0.75}, "electron_density_of_states_mass_mₑ": 1.4, "effective_density_of_conduction_states_at_300_K_per_cm3": 4.2e+19, "conduction_bottom_at": "zone-boundary point k = (0, 1, 0)", "distance_to_the_next_conduction_band_eV": 0.71, "hole_mass_mₑ": 2.7, "hole_masses_by_direction_mₑ": {"at 2° from a": 2.0, "along b": 2.1, "at 2° from the normal to the ab plane": 8.0}, "hole_density_of_states_mass_mₑ": 4.9, "effective_density_of_valence_states_at_300_K_per_cm3": 2.7e+20, "valence_top_at": "Γ", "distance_to_the_next_valence_band_eV": 0.0}, "structure": {"cell": {"a": 6.079, "b": 10.53, "c": 6.534, "beta": 108.06}, "sites": [["K", "2a", 0, 0, 0], ["K", "4g", 0, 0.3318, 0], ["Nd", "2d", 0, 0.5, 0.5], ["Dy", "4h", 0, 0.1666, 0.5], ["O", "4i", 0.2182, 0, 0.6886], ["O", "8j", 0.235, 0.3277, 0.6883]], "relaxed_in": "r²SCAN", "starting_structure": "a calculated one from the Alexandria database"}, "ground_state": {"method": "r²SCAN", "program": "our DFT code", "energy_above_hull_meV_per_atom": 6, "magnetic_order_without_4f_moments": "none"}, "notes_on_the_results": {"notes": ["Two bands meet at the valence top, to within 5 meV.", "A check of the slopes at some points suggests that the interpolation makes the holes about 8% too heavy."]}, "run_times": {"this_property": ["Our DFT code, r²SCAN single point with band energies, 5 runs (12 atoms, 48 k-points): from 7 s (bands at 264 k-points) to 16 s (bands at 320 k-points) on 16 vCPUs, summing to 59 s.", "BoltzTraP2, band interpolation and Boltzmann transport (12 atoms, 8 bands, 596 irreducible k-points): 13 s on 4 vCPUs (Intel Xeon).", "Together these used 17 vCPU-minutes."]}}